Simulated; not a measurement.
{"formula": "Mo2IrPt", "space_group": "Pmm2", "property": "Bader charges", "method": {"name": "r²SCAN, with Bader's analysis of the density", "program": "our DFT code", "known_error": "In our tests on over 100 crystals, our DFT code's and VASP's mean charges of an element differed by 0.01 e in the median, and by about 0.3 e at most, in perchlorates, where our DFT code's match a calculation with all the electrons."}, "notes": ["A Bader charge is not an oxidation state: in a salt it's usually smaller, and in an alloy it also counts how the atoms share the space.", "Our own script averages the atoms' charges, and gives any maximum of the density on a bond between two like atoms of a non-metal or metalloid to those atoms.", "Electrons between the atoms, as in an electride, count as an atom's unless the density has a maximum there.", "The values leave out spin–orbit coupling."], "values": {"mean_charges_e": {"Mo": 0.86, "Ir": -0.84, "Pt": -0.88}, "mean_basin_volumes_Å3": {"Mo": 12.8, "Ir": 17.0, "Pt": 17.0}}, "structure": {"cell": {"a": 2.745, "b": 4.448, "c": 4.881}, "sites": [["Mo", "1a", 0, 0, 0], ["Mo", "1b", 0, 0.5, 0.3342], ["Ir", "1c", 0.5, 0, 0.4954], ["Pt", "1d", 0.5, 0.5, 0.8357]], "relaxed_in": "r²SCAN", "starting_structure": "a calculated one from the Open Quantum Materials Database"}, "ground_state": {"method": "r²SCAN", "program": "our DFT code", "energy_above_hull_meV_per_atom": 0, "magnetic_order": "none"}, "run_times": {"this_property": ["Our DFT code, r²SCAN single point with Bader charges (4 atoms, 3,520 k-points): 48 s on 4 vCPUs (AMD EPYC)."]}}